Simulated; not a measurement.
{"formula": "Ag2Al2Te3S", "space_group": "C2", "property": "point defect", "of": {"defect": "Ag vacancy"}, "method": {"name": "HSE06 supercell at one k-point, with the atoms held where r²SCAN+rVV10 left them after a search in PBEsol, and corrected for its size", "program": "VASP 6.6.1, with our DFT code for the band gap and the permittivities, and pydefect 0.10.1 for the correction", "known_error": "This sort of defect wasn't checked systematically, but donors' levels deeper than 0.1 eV were 0.3 eV from measured ones on average, and anion vacancies' 0.5 eV."}, "notes": ["Charges from +1 to −1 were calculated, in a supercell of 48 atoms whose images lie 11.5 Å apart. There, at one mean-value k-point, away from Γ, VASP relaxed six defect structures with PBEsol, and then, with r²SCAN+rVV10, the best at each charge that the defect held. A relaxation stops, often at its first step in the second functional, once it is predicted to gain under 4 meV more in the first or 8 meV in the second, and that gain is counted. One that runs out of steps may have up to 50 meV left. The size correction (after Kumagai and Oba) uses a static permittivity of 8.9 to 9.5 by axis.", "The remaining notes are on the crystal's structure and ground state.", "r²SCAN+rVV10 puts Cu's and Ag's filled d levels too high, so such a compound's gap is typically 0.6 to 1.1 eV too narrow, and can close."], "caution": "Some of these results are doubtful; see the notes after them.", "structure": {"cell": {"a": 12.931, "b": 6.252, "c": 6.12, "beta": 116.75}, "sites": [["Ag", "4c", 0.1121, 0, 0.8313], ["Al", "4c", 0.1183, 0.4647, 0.3849], ["Te", "2a", 0, 0.7032, 0], ["Te", "4c", 0.2476, 0.2207, 0.2635], ["S", "2b", 0, 0.2751, 0.5]], "relaxed_in": "r²SCAN+rVV10", "starting_structure": "a calculated one, made by putting other elements into a structure from the Materials Project or the Crystallography Open Database and relaxing it with the learned potential PET-OMat"}, "values": {"host_band_gap_eV": 2.15, "stable_charges": [0, -1], "transition_levels": [{"charges": "0/-1", "above_valence_band_eV": null, "below_conduction_band_eV": null}]}, "ground_state": {"method": "r²SCAN+rVV10", "program": "our DFT code", "energy_above_hull_meV_per_atom": 37, "magnetic_order": "none"}, "notes_on_the_results": {"notes": ["VASP then ran HSE06 on two of the defect's structures and on the perfect cell, with the atoms held. Those are the states that were stable in r²SCAN or might become so, and the hybrid hasn't tested any other charge. The valence-band top is the perfect cell's highest level, moved by r²SCAN's step from its k-point to the true top, and the gap of 2.2 eV is HSE06's by our DFT code. These values leave out spin–orbit coupling, which narrows the ground state's gap by 0.09 eV.", "A carrier is widely spread in the hybrid. In so small a cell its exchange with itself and the size correction then make its level too deep, so that isn't settled. In our tests such acceptors came out 0.15 to 0.35 eV deeper than measured.", "As the Fermi level rises through the gap, the defect's charge goes from 0 to −1. (0/−1) isn't settled, and came out 0.09 eV above the valence-band top and 2.07 eV below the conduction-band bottom. No positive state was found to be stable in the gap.", "Counting from the valence-band top, the study from r²SCAN+rVV10's energies, in the same gap, has (0/−1) shallow, about 0.067 eV from the valence-band top by a hydrogen-like model.", "At a charge of −1, its nearest S (at first 2.55 Å away) moves about 0.1 Å inwards, and its 3 nearest Te (at first 2.76 to 2.82 Å away) move about 0.2 Å inwards. At a charge of 0, with one unpaired electron and 41% of the atoms' spin on four Te, its nearest S (at first 2.55 Å away) moves about 0.05 Å inwards, and its 3 nearest Te (at first 2.76 to 2.82 Å away) move about 0.2 Å inwards.", "At a charge of 0 a carrier has a wide orbital, which in so small a cell gains up to 0.10 eV too much by exchange with itself, so it may be bound that much less."]}, "run_times": {"this_property": ["Our DFT code, r²SCAN single point, 2 runs (8 atoms): 8 s (48 k-points) and 11 s (180 k-points) on 4 vCPUs.", "Our DFT code, r²SCAN single point with band energies, 3 runs (8 atoms): from 8 s (48 k-points, bands at 5 k-points) to 20 s (48 k-points, bands at 106 k-points) on 4 vCPUs, summing to 36 s.", "Our DFT code, HSE06 single point with band energies (8 atoms, 50 k-points, bands at 4 k-points): 2.2 min on 16 vCPUs (AMD EPYC).", "Our DFT code, r²SCAN DFPT Γ-point phonons, permittivity and Born charges with their ground state (8 atoms, 72 k-points, further k-points of its own for the field's response): 76 s on 16 vCPUs (Intel Xeon).", "pydefect, finite-size charge corrections, 6 runs: 2 to 3 s each on 4 vCPUs (AMD EPYC), summing to 14 s.", "Its runs, timed or not, include those on the perfect crystal, and the semilocal search for the defect's structures."]}}